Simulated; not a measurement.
{"property": "core-level binding energies and their shifts (XPS)", "surface": "Ir(111), with a quarter layer of O in fcc hollows (2×2)", "species": "Hacac (acetylacetone (enol)), adsorbed whole. 1 of its C is bonded to 1 O of the surface; 1 of its C is bonded to 1 Ir of the surface; 1 of its O is bonded to 1 Ir of the surface. Within the slab 2 Ir–O bonds opened.", "structure_from": "r²SCAN+rVV10 in our DFT code relaxed it, after a search with a learned potential. It's the lowest structure found in which the adsorbate stays whole, and its reactions, which may lead lower, weren't searched for. In that functional it lies at -1.68 eV from the clean slab and the free adsorbate.", "series": ["Core levels after adsorption of the β-diketones on Ir(111), with a quarter layer of O in fcc hollows (2×2), changing the end groups", "Core levels after adsorption of Hacac on metals with adsorbed O, changing the metal, with its usual cover of O"], "slab": "The slab was cut from the bulk crystal, with 4 atomic layers. The lowest 2 are held at the bulk's places. Here its cell has 64 Ir, 6 O, 5 C and 8 H in all, on 1.02 nm², which makes 0.98 of the added species per nm².", "definition": "A binding energy is the energy that takes one electron out of that atom's core shell, with the other electrons relaxed and the nuclei held, as in the main line of an X-ray photoelectron spectrum (XPS). It counts from the Fermi level. For a shift from a gas, the clean face's work function is added. A shift is this line less the other, so that a positive one is a higher binding energy. Its initial-state part is the change in the depth of the shell's Kohn–Sham level without a hole, and its final-state part is the rest, which is negative where the hole is better screened. Satellites, multiplets and vibrations are left out.", "method": "Plane-wave PAW DFT in VASP 6.6.1, in r²SCAN, RPBE and PBEsol, all on that one structure, with a cutoff of 450 eV, real-space projectors, Gaussian smearing of 0.15 eV, a shifted 3×3 mesh, and the Coulomb kernel cut off across the vacuum. The PAW files are Ir, O, C and H. Each energy is the difference of two self-consistent total energies, with and without the hole (ΔSCF). The hole is spherical and has no spin, and the rest of the core is frozen. The runs have no spin. The electron goes to the Fermi level. Our own classical correction, for a charge and its mirror image with the calculated dipole, takes out the repulsion of the hole's periodic images. Charges are Bader's, from critic2, and count the hole's own. They're only a rough guide to a shift, since a hole makes its atom's basin swell, and the border between two atoms of one element moves easily. So a species' gain of Bader electrons overstates what the hole draws from the slab, most of all where its atom is bonded to the surface. A bond here is a distance within about 0.4 Å of the sum of two covalent radii.", "scale": "The calculation gives only differences, so each functional is made to match one measured line of each element, which no shift depends on: O 1s at 539.9 eV in H2O gas (as given by Ozaki et al., 2016); C 1s at 290.84 eV in CH4 gas (as given by Wang and Chong, 2025); Ir 4f7/2 at 60.8 eV from the Fermi level in iridium (as given by the X-Ray Data Booklet).", "known_errors": "Our lab check was on faces of metals, clean and with atoms or small molecules. r²SCAN missed 19 measured shifts of the substrate's own top atoms by 0.07 eV on average, or 20% of their mean size (RPBE by 0.06 eV and PBEsol by 0.06 eV), and by 0.1 at most, and had the right sign in 15 of the 15 of 0.2 eV or more. It missed 34 binding energies by 0.20 eV on average, or 0.05% (RPBE by 0.26 eV and PBEsol by 0.27 eV), and by 0.7 at most. In a change of those from one species or surface to another it missed by 0.29 eV, or 23% of the changes' mean size. That met our own marks. It had no case like this one, with such a species on this sort of substrate, so these values' errors may be larger. On the molecules by which we chose the PAW files, r²SCAN's shifts differed on average from those of all-electron PySCF, whose whole core relaxes, by 0.03 eV for O (2%; 8 molecules; 0.05 eV in the final-state part alone) and 0.05 eV for C (1%; 10 molecules; 0.03 eV in the final-state part alone). No all-electron calculation has tested the frozen core of Ir. In tests on Al, Cu or Ru, a line moved by 0.02 eV on average and 0.07 at most with the holes twice as far apart, at the same coverage (6 holes, in PBEsol); by 0.01 eV on average and 0.02 at most with a finer k-mesh (6 holes, in PBEsol); by 0.04 eV on average and 0.14 at most with a cutoff of 600 eV and exact projectors (6 holes, in r²SCAN). At the top of a tall species the holes' distance moved one by 0.11 eV. No thicker slab of a metal was tested. No shift of a surface species from a free molecule was checked against measurements, and such a one also has the error of the face's vacuum level. The lines are for this coverage, and include the field of the species in the other cells. In three PBEsol tests outside metals, a quarter of the coverage moved a line by 0.14 to 0.37 eV, or 14 to 27% of the species' change to the vacuum level. A line also depends on its structure: bonds 0.02 Å shorter moved one molecule's Hf 4f by 0.22 eV.", "substrate": {"about": "Its own lines are of a hole in a supercell of 64 atoms of the bulk crystal, at the slab's calculated lattice. The scales' crystals have lattices of their own, so even a pure metal's line can differ a little from the one that sets its scale.", "binding_energy_eV": {"Ir 4f7/2": {"r²SCAN": 60.81, "RPBE": 60.81, "PBEsol": 60.81}}, "clean_face's_work_function_eV": {"r²SCAN": 5.71, "RPBE": 5.47, "PBEsol": 5.73}, "work_function_with_the_species_in_r²SCAN_eV": 5.0}, "lines": [{"line": "O 1s", "atom": "O1", "which_is": "O in Hacac, bonded to H and C, and to Ir of the surface", "atoms_like_it_with_itself": 1, "bond_lengths_ang": {"H": [1.01], "C": [1.51], "surface Ir": [2.13]}, "hydrogen_bonds": ["donated to O, 1.62 Å from the H"], "height_over_the_clean_face's_outermost_heavy_atom_ang": 0.9, "binding_energy_eV": {"r²SCAN": 531.45, "RPBE": 531.52, "PBEsol": 531.6}, "shifts": [{"from": "free Hacac's O bonded to H and C", "eV": {"r²SCAN": -1.52, "RPBE": -1.59, "PBEsol": -1.38}, "initial-state_part_in_r²SCAN_eV": 1.47, "final-state_part_in_r²SCAN_eV": -2.99}], "in_r²SCAN": {"bader_charge_without_and_with_the_hole_e": [-1.09, -0.73], "species'_gain_of_bader_electrons_with_the_hole": 0.57, "correction_for_the_hole's_images_already_included_eV": -0.02}}, {"line": "C 1s", "atom": "C2", "which_is": "C in Hacac, bonded to H and 2 C, and to Ir of the surface", "atoms_like_it_with_itself": 1, "bond_lengths_ang": {"H": [1.09], "C": [1.49, 1.54], "surface Ir": [2.16]}, "height_over_the_clean_face's_outermost_heavy_atom_ang": 1.0, "binding_energy_eV": {"r²SCAN": 283.33, "RPBE": 283.45, "PBEsol": 283.56}, "shifts": [{"from": "free Hacac's C bonded to H and 2 C", "eV": {"r²SCAN": -1.1, "RPBE": -1.13, "PBEsol": -0.95}, "initial-state_part_in_r²SCAN_eV": 1.66, "final-state_part_in_r²SCAN_eV": -2.76}], "in_r²SCAN": {"bader_charge_without_and_with_the_hole_e": [-0.12, -1.03], "species'_gain_of_bader_electrons_with_the_hole": 0.72, "correction_for_the_hole's_images_already_included_eV": -0.03}}, {"line": "C 1s", "atom": "C3", "which_is": "C in Hacac, bonded to O and 2 C, and to O of the surface", "atoms_like_it_with_itself": 1, "bond_lengths_ang": {"O": [1.51], "C": [1.52, 1.54], "surface O": [1.35]}, "height_over_the_clean_face's_outermost_heavy_atom_ang": 1.3, "binding_energy_eV": {"r²SCAN": 286.64, "RPBE": 286.63, "PBEsol": 286.73}, "shifts": [{"from": "free Hacac's C bonded to O and 2 C (the one at 292.87 eV in r²SCAN, 1.31, 1.38 and 1.49 Å from its heavy neighbours)", "eV": {"r²SCAN": -0.52, "RPBE": -0.54, "PBEsol": -0.4}, "initial-state_part_in_r²SCAN_eV": 1.69, "final-state_part_in_r²SCAN_eV": -2.21}], "in_r²SCAN": {"bader_charge_without_and_with_the_hole_e": [1.01, -0.05], "species'_gain_of_bader_electrons_with_the_hole": 1.1, "correction_for_the_hole's_images_already_included_eV": -0.04}}, {"line": "O 1s", "atom": "O4", "which_is": "O in Hacac, bonded to C", "atoms_like_it_with_itself": 1, "bond_lengths_ang": {"C": [1.24]}, "hydrogen_bonds": ["accepted from O, 1.62 Å from the H"], "height_over_the_clean_face's_outermost_heavy_atom_ang": 1.9, "binding_energy_eV": {"r²SCAN": 530.54, "RPBE": 530.55, "PBEsol": 530.66}, "shifts": [{"from": "free Hacac's O bonded to C", "eV": {"r²SCAN": -0.96, "RPBE": -1.11, "PBEsol": -0.93}, "initial-state_part_in_r²SCAN_eV": 1.35, "final-state_part_in_r²SCAN_eV": -2.31}], "in_r²SCAN": {"bader_charge_without_and_with_the_hole_e": [-1.17, -0.73], "species'_gain_of_bader_electrons_with_the_hole": 0.65, "correction_for_the_hole's_images_already_included_eV": -0.04}}, {"line": "C 1s", "atom": "C5", "which_is": "C in Hacac, bonded to O and 2 C", "atoms_like_it_with_itself": 1, "bond_lengths_ang": {"O": [1.24], "C": [1.49, 1.5]}, "height_over_the_clean_face's_outermost_heavy_atom_ang": 1.7, "binding_energy_eV": {"r²SCAN": 285.69, "RPBE": 285.57, "PBEsol": 285.71}, "shifts": [{"from": "free Hacac's C bonded to O and 2 C (the one at 292.87 eV in r²SCAN, 1.25, 1.43 and 1.50 Å from its heavy neighbours)", "eV": {"r²SCAN": -1.46, "RPBE": -1.58}, "initial-state_part_in_r²SCAN_eV": 1.3, "final-state_part_in_r²SCAN_eV": -2.76}], "in_r²SCAN": {"bader_charge_without_and_with_the_hole_e": [0.89, -0.23], "species'_gain_of_bader_electrons_with_the_hole": 0.83, "correction_for_the_hole's_images_already_included_eV": -0.01}}, {"line": "C 1s", "atom": "C6", "which_is": "C in Hacac, bonded to 3 H and C", "atoms_like_it_with_itself": 2, "bond_lengths_ang": {"H": [1.09, 1.09, 1.09], "C": [1.52]}, "height_over_the_clean_face's_outermost_heavy_atom_ang": 2.8, "binding_energy_eV": {"r²SCAN": 284.11, "RPBE": 284.25, "PBEsol": 284.21}, "shifts": [{"from": "free Hacac's C bonded to 3 H and C (the one at 291.21 eV in r²SCAN, 1.49 Å from its heavy neighbour)", "eV": {"RPBE": -1.4, "PBEsol": -1.25}, "initial-state_part_in_r²SCAN_eV": 0.45, "final-state_part_in_r²SCAN_eV": -1.84}], "in_r²SCAN": {"bader_charge_without_and_with_the_hole_e": [0.05, -1.1], "species'_gain_of_bader_electrons_with_the_hole": 0.52, "range_of_the_like_atoms'_initial-state_shifts_from_this_one_eV": [0.0, 0.15], "correction_for_the_hole's_images_already_included_eV": -0.22}}, {"line": "Ir 4f7/2", "atom": "Ir7", "which_is": "surface Ir bonded to 9 Ir, and to O of the species", "atoms_like_it_with_itself": 1, "bond_lengths_ang": {"Ir": "2.68 to 2.75", "species O": [2.13]}, "height_over_the_clean_face's_outermost_heavy_atom_ang": -1.2, "binding_energy_eV": {"r²SCAN": 60.83, "RPBE": 60.81, "PBEsol": 60.82}, "shifts": [{"from": "the substrate's own line", "eV": {"r²SCAN": 0.02, "RPBE": 0.0, "PBEsol": 0.01}, "initial-state_part_in_r²SCAN_eV": -0.04, "final-state_part_in_r²SCAN_eV": 0.06}], "in_r²SCAN": {"bader_charge_without_and_with_the_hole_e": [0.19, 0.02], "correction_for_the_hole's_images_already_included_eV": 0.0}}, {"line": "O 1s", "atom": "O8", "which_is": "surface O bonded to Ir, and to C of the species", "atoms_like_it_with_itself": 1, "bond_lengths_ang": {"Ir": [1.99], "species C": [1.35]}, "height_over_the_clean_face's_outermost_heavy_atom_ang": 0.7, "binding_energy_eV": {"r²SCAN": 530.03, "RPBE": 530.13, "PBEsol": 530.29}, "in_r²SCAN": {"bader_charge_without_and_with_the_hole_e": [-1.06, -0.69], "correction_for_the_hole's_images_already_included_eV": -0.02}}, {"line": "Ir 4f7/2", "atom": "Ir9", "which_is": "surface Ir bonded to 9 Ir, and to C of the species", "atoms_like_it_with_itself": 1, "bond_lengths_ang": {"Ir": "2.72 to 2.77", "species C": [2.16]}, "height_over_the_clean_face's_outermost_heavy_atom_ang": -1.1, "binding_energy_eV": {"r²SCAN": 60.43, "RPBE": 60.44, "PBEsol": 60.45}, "shifts": [{"from": "the substrate's own line", "eV": {"r²SCAN": -0.38, "RPBE": -0.36, "PBEsol": -0.35}, "initial-state_part_in_r²SCAN_eV": -0.5, "final-state_part_in_r²SCAN_eV": 0.12}], "in_r²SCAN": {"bader_charge_without_and_with_the_hole_e": [0.06, -0.11], "correction_for_the_hole's_images_already_included_eV": 0.0}}], "agreement_of_the_functionals": {"shifts_whose_sign_they_agree_on": 7, "shifts_whose_sign_they_disagree_on": 0, "other_shifts_within_0.1_eV_of_zero_in_one_or_more": 1, "their_mean_span": "0.13 eV, or 15% of the shifts' mean size"}, "clean_face's_top_atoms'_binding_energies_in_r²SCAN_eV": ["O bonded to 3 Ir, 0.0 Å deep: 530.22", "Ir bonded to O and 9 Ir, 1.2 Å deep: 60.71", "Ir bonded to 9 Ir, 1.3 Å deep: 60.08", "Ir bonded to 12 Ir, 3.4 Å deep: 60.88"], "structure": {"about": "In Å, with z along the outward normal. The atoms with lines are numbered, and the rest of the species and the slab's nearest atoms follow.", "cell_ang": [[10.844, 0.0, 0.0], [-5.422, 9.391, 0.0], [0.0, 0.0, 22.0]], "atoms": ["O1 0.00 0.00 0.00", "C2 1.29 2.06 0.10", "C3 1.33 0.57 0.45", "O4 -0.89 2.15 1.03", "C5 0.17 2.74 0.81", "C6 1.42 0.29 1.94", "Ir7 -0.25 0.00 -2.11", "O8 2.33 -0.11 -0.15", "Ir9 1.12 2.35 -2.03", "C 0.40 4.11 1.37", "H -0.54 4.64 1.49", "H 1.10 4.69 0.75", "H 0.87 3.99 2.35", "H 2.24 2.52 0.37", "H 1.45 -0.79 2.09", "H 2.35 0.72 2.32", "H 0.57 0.70 2.49", "H -0.64 0.69 0.38", "Ir 2.50 0.00 -2.14", "O 3.82 3.94 -0.84", "Ir -1.59 0.80 -4.29", "Ir -1.57 -2.33 -2.17", "Ir -2.93 0.04 -2.10", "Ir -0.25 -1.53 -4.32", "Ir 1.12 0.81 -4.29", "O -1.61 3.98 -0.89", "Ir -1.63 2.33 -2.11", "Ir 2.43 4.74 -2.09", "Ir 3.86 2.34 -2.12", "Ir 1.11 -2.38 -2.19", "Ir -0.19 4.75 -2.10", "Ir 2.46 3.14 -4.32", "Ir -0.23 3.14 -4.32", "Ir 3.80 -2.33 -2.17", "Ir 5.17 0.03 -2.10"]}, "run_times": ["the ground state of a slab in VASP, in PBEsol and then RPBE and then r²SCAN (83 atoms): 2,153 s on 16 vCPUs (AMD EPYC).", "a core hole of a slab in VASP, in PBEsol and then RPBE and then r²SCAN, 9 runs (83 atoms): 1,866 to 6,569 s each on 16 vCPUs (AMD EPYC, Intel Xeon)."]}